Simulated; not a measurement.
{"formula": "IrCuAl2", "space_group": "Cmme", "property": "dilute substitutional solute", "of": {"solute": "S"}, "method": {"name": "r²SCAN supercell, relaxed in a fixed cell and corrected for its strain", "program": "dft", "known_error": "In pure non-magnetic metals, plain r²SCAN missed 22 measured heats of solution by 0.13 eV on average and up to 0.5, 32 changes of volume by 0.6 Å³ and up to 3.8, with transition metals' the worst, and 18 bindings with a vacancy by 0.07 eV and up to 0.2, and all three heats at saturation were 0.3 to 0.7 eV too high; no compound was checked."}, "notes": ["One atom of S took the place of one of Ir or Cu or Al in a supercell of 64 atoms that repeats every 10.1 Å, and the atoms were relaxed in the fixed cell. Each of four unlike sites was calculated.", "An element's sites are numbered in the order in which the structure lists them.", "The values leave out spin–orbit coupling."], "structure": {"cell": {"a": 5.071, "b": 8.055, "c": 5.204}, "sites": [["Ir", "4g", 0, 0.25, 0.3195], ["Cu", "4a", 0.25, 0, 0], ["Al", "4b", 0.25, 0, 0.5], ["Al", "4g", 0, 0.25, 0.8279]], "relaxed_in": "r²SCAN", "starting_structure": "a calculated one from the Materials Project"}, "values": {"heat_of_solution_from_its_element_eV": null, "heat_of_solution_at_saturation_eV": null, "change_of_volume_Å3_per_solute_atom": null}, "ground_state": {"method": "r²SCAN", "program": "dft", "energy_above_hull_meV_per_atom": 0, "magnetic_order": "none"}, "notes_on_the_results": {"notes": ["With the S on Al1, a check fails. It seems to shift the Fermi level of so small a supercell, which can make its energy far too high. So the numbers below are only as calculated, and none counts as a value.", "Its heat of solution on Ir is 1.67 eV, counted from orthorhombic S₈ (space group Fddd). That is for the growth of the host that favours the solute most, with a chemical potential, counted from the element at 0 K, of −2.08 eV for Ir, in equilibrium with solid Cu₉Al₄ from the Materials Project and solid Ir₂Al₅ (structure by analogy). The heat would be 2.04 eV on Cu, 2.67 eV on Al1 and 2.77 eV on Al2, in the growth that favours each. So those differences needn't be site preferences. The S prefers the site of Ir to that of Cu by 0.42 eV where the host is grown poorest in Ir, the site of Ir to that of Cu by 0.11 eV where it is poorest in Cu, and the site of Cu to that of Ir by 0.21 eV where it is poorest in Al. At saturation the heat on Ir is 3.54 eV, with chemical potentials, counted from the elements at 0 K, of −1.87 eV for S and −2.08 eV for Ir, in equilibrium with solid Cu₉Al₄ from the Materials Project, solid Ir₂Al₅ (structure by analogy) and solid Al₂S₃ from the Materials Project. That heat depends on how stable solid Ir₂Al₅ really is, for which only a predicted structure was used. The higher the heat at saturation, the less dissolves.", "With the S on Ir, relaxing moves the nearest atoms: 8 Al by between 0.06 Å inwards and 0.10 Å outwards; 4 Cu by 0.03 to 0.20 Å outwards. The S ends 1.04 Å off the site, and as nearest neighbours has 2 Cu at 2.26 Å and 3 Al at 2.29 to 2.40 Å. By the cell's stress and the host's bulk modulus, each atom of S would swell the crystal by 8.7 Å³, or 66% of a mean atom's volume. For the fixed cell's strain, 0.03 eV has been taken off its energy there. For a large misfit, larger cells changed the heats by up to 0.2 eV in our three tests, and may change them by more. This state has no moments, and no run started with one on the solute.", "On Cu the S would change the volume by +9.8 Å³, ends 0.94 Å off the site, and has 1 Cu at 2.20 Å, 3 Al at 2.30 to 2.43 Å and 1 Ir at 2.37 Å. On Al2 it would change the volume by +3.9 Å³, and has 4 Ir at 2.45 to 2.92 Å, 4 Cu at 2.60 Å and 4 Al at 2.80 Å.", "No site between the atoms was calculated. Each cell was relaxed again after the S had been pushed 0.3 Å off its place, so that no symmetry could hold it. That lowered the cell's energy by 1.28 eV for the lone S on Ir, 0.93 eV for the lone S on Cu and 0.18 eV for the lone S on Al1, and the results above are for those forms. A lower form may still have been missed. Zero-point motion and the entropy of vibrations are left out."]}, "run_times": {"this_property": ["Choice of a supercell: 2 s on 16 vCPUs (Intel Xeon).", "r²SCAN single point (8 atoms, 1,440 k-points): 19 s on 4 vCPUs (Intel Xeon Platinum 8488C).", "r²SCAN single point, 16 runs: from 9 s (8 atoms, 1,440 k-points) to 5.7 min (64 atoms, 180 k-points) on 16 vCPUs (AMD EPYC), summing to 30 min.", "r²SCAN relaxation in a fixed cell, 15 runs (64 atoms, 3×3×3 k-mesh): from 35 s (4 steps) to 2.7 min (8 steps) on 16 vCPUs, summing to 17 min.", "Together these used 13 vCPU-hours.", "Its runs, timed or not, include those on the perfect crystal, but not any shared ones behind its elements' energies and its competing phases."]}}